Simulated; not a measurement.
{"formula": "Ti2N", "space_group": "P4_2/mnm", "property": "dilute substitutional solute", "of": {"solute": "Cu"}, "method": {"name": "r²SCAN supercell, relaxed in a fixed cell and corrected for its strain", "program": "dft", "known_error": "In pure non-magnetic metals, plain r²SCAN missed 22 measured heats of solution by 0.13 eV on average and up to 0.5, 32 changes of volume by 0.6 Å³ and up to 3.8, with transition metals' the worst, and 18 bindings with a vacancy by 0.07 eV and up to 0.2, and all three heats at saturation were 0.3 to 0.7 eV too high; no compound was checked."}, "notes": ["One atom of Cu took the place of one of N or Ti in a supercell of 72 atoms that repeats every 9.9 Å, and the atoms were relaxed in the fixed cell. Each of two unlike sites was calculated.", "No site between the atoms was calculated. Each relaxation kept its starting symmetry, so a lower form with less would have been missed. Zero-point motion and the entropy of vibrations are left out."], "caution": "Some of these results are doubtful; see the notes after them.", "structure": {"cell": {"a": 4.935, "c": 3.022}, "sites": [["Ti", "4f", 0.2968, 0.2968, 0], ["N", "2a", 0, 0, 0]], "relaxed_in": "r²SCAN", "starting_structure": "a measured one from the Crystallography Open Database"}, "values": {"replaces": "N", "heat_of_solution_from_its_element_eV": 2.76, "chemical_potential_of_the_replaced_atom_for_that_heat_from_its_element_eV": -4.37, "replaces_at_saturation": "Ti", "heat_of_solution_at_saturation_eV": 2.93, "change_of_volume_Å3_per_solute_atom": 16.2}, "ground_state": {"method": "r²SCAN", "program": "dft", "energy_above_hull_meV_per_atom": 0, "magnetic_order": "none"}, "notes_on_the_results": {"notes": ["Its heat of solution on N is 2.76 eV, counted from fcc Cu (space group Fm-3m). That is for the growth of the host that favours the solute most, with a chemical potential, counted from the element at 0 K, of −4.37 eV for N, in equilibrium with elemental Ti. It would be 2.91 eV on Ti, in the growth that favours each. So those differences aren't site preferences. In a growth in which the host is poorest in N, the Cu prefers the site of N to that of Ti by 0.51 eV. In a growth in which the host is poorest in Ti, the Cu prefers the site of Ti to that of N by 0.59 eV. At saturation the heat on Ti is 2.93 eV, with chemical potentials, counted from the elements at 0 K, of −0.02 eV for Cu and −0.37 eV for Ti, in equilibrium with solid Ti₆N₅ from Alexandria and solid Ti₄CuN₂ from Alexandria. That heat depends on how stable solid Ti₆N₅ and solid Ti₄CuN₂ really are, for which only a predicted structure was used. The higher that is, the less dissolves.", "Relaxing moves the nearest atoms: 6 Ti by 0.22 Å outwards on average. By the cell's stress and the host's bulk modulus, each atom of Cu would swell the crystal by 16.2 Å³, or 132% of a mean atom's volume. For the fixed cell's strain, 0.13 eV has been taken off its energy there. For so large a misfit, larger cells changed the heats by up to 0.2 eV in our tests. The Cu has next to no moment."]}, "run_times": {"this_property": ["Choice of a supercell: 2 s on 16 vCPUs (AMD EPYC).", "r²SCAN single point, 3 runs (6 atoms, 2,400 k-points): 6 to 20 s each on 4 vCPUs (AMD EPYC), summing to 46 s.", "r²SCAN single point, 4 runs (72 atoms): from 51 s (16 k-points, spin-polarised) to 4.0 min (200 k-points) on 16 vCPUs (AMD EPYC), summing to 8.0 min.", "r²SCAN relaxation in a fixed cell, 4 runs (72 atoms, 16 k-points): from 33 s (4 steps) to 52 s (5 steps) on 16 vCPUs (AMD EPYC), summing to 2.9 min.", "Together these used 2.9 vCPU-hours.", "Its runs, timed or not, include those on the perfect crystal, but not any shared ones behind its elements' energies and its competing phases."]}}